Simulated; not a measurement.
{"formula": "CaZr2TeO8", "space_group": "Cmmm", "property": "orbital make-up of the electronic states", "method": {"name": "r²SCAN, with Löwdin's projections of the states", "program": "our DFT code", "known_error": "In our tests on 61 crystals, our DFT code and VASP agreed within 0.05 eV on a centre and 1 point on a share nine times in ten, but another choice of orbitals often changes a share by 10 to 60% of itself, and typically moves a centre by 0.1 eV, or by 0.3 for an early metal's d and 0.7 for a metal's p."}, "notes": ["Our DFT code projects the states on free atoms' orbitals, made orthogonal by Löwdin's method, and our own script averages over energy, so counts and shares are approximate.", "A shell's centre is the mean energy of the middle 80% of its filled states, over all its element's atoms, and its marks are the means around their 10% and 90% points. Its count includes its share of the bonds, so a formally empty shell has one too.", "What a shell has below the lowest energy that is counted, as in the 2s bands of N, O and F, is left out, so its count can be short.", "Energies are from the valence-band top, and states are counted down to −12 eV, or −17 for Te 5s. A shell may have gaps between its marks, so its centre is a mean and needn't be a level. Weight in a distant band can pull a mark far out, and the centre too.", "The shares of the highest filled and the lowest empty state are means over any states that are degenerate with them. Those within 0.3 eV can differ, since a flatter band nearby can outweigh that state.", "The rest of the states lies in shells that aren't named, such as most elements' outer s, or in no orbital, as between the atoms. Most metals' empty p shells aren't projected on, so their neighbours' counts and shares take in part of that weight.", "The empty d shell of Ca is projected on for the shares, and not for the counts.", "The d shell of Ca is wide enough to take in part of the neighbours' states, so its weight in the filled states can be too high.", "These states are calculated without spin–orbit coupling, which would split Te 5p.", "The remaining notes are on the crystal's structure and ground state.", "The gap in r²SCAN is typically 20 to 30% too narrow, by our tests."], "values": {"filled_shells": {"Zr 4d": {"electrons_per_atom": 1.7, "centre_eV": -3.16, "lower_mark_eV": -5.3, "upper_mark_eV": -1.7}, "Te 5s": {"electrons_per_atom": 0.7, "centre_eV": -9.54, "lower_mark_eV": -9.8, "upper_mark_eV": -9.3}, "Te 5p": {"electrons_per_atom": 1.2, "centre_eV": -5.62, "lower_mark_eV": -6.1, "upper_mark_eV": -4.4}, "O 2p": {"electrons_per_atom": 5.0, "centre_eV": -2.32, "lower_mark_eV": -5.0, "upper_mark_eV": -0.8}}, "shares_within_0.3_eV_of_the_valence_band_top_percent": {"O 2p": 99, "the rest": 1}, "shares_within_0.3_eV_of_the_conduction_band_bottom_percent": {"Zr 4d": 32, "Te 5s": 28, "O 2p": 26, "Ca 3d": 2, "the rest": 12}, "shares_of_the_highest_filled_state_percent": {"O 2p": 100}, "shares_of_the_lowest_empty_state_percent": {"Zr 4d": 41, "Te 5s": 26, "O 2p": 22, "the rest": 10}}, "structure": {"cell": {"a": 6.759, "b": 6.889, "c": 6.605}, "sites": [["Ca", "2a", 0, 0, 0], ["Zr", "4l", 0, 0.5, 0.2442], ["Te", "2d", 0, 0, 0.5], ["O", "4i", 0, 0.3204, 0], ["O", "4j", 0, 0.285, 0.5], ["O", "8o", 0.195, 0, 0.2894]], "relaxed_in": "r²SCAN", "starting_structure": "a calculated one from the Alexandria database"}, "ground_state": {"method": "r²SCAN", "program": "our DFT code", "energy_above_hull_meV_per_atom": 63, "magnetic_order": "none"}, "run_times": {"this_property": ["Our DFT code, r²SCAN single point with density of states, 2 runs (12 atoms, 100 k-points, 1,296-point k-mesh for the density of states): 12 to 17 s each on 16 vCPUs (AMD EPYC).", "Of these, the runs added for the analysis of the shells (methods run: r²SCAN) used 4.5 vCPU-minutes.", "Of these, the runs added for the analysis of the band edges (methods run: r²SCAN) used 3.2 vCPU-minutes.", "A calculation may also rest on runs that weren't added for it."]}}